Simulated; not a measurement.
{"formula": "Zr5Pb3As", "space_group": "P6_3/mcm", "property": "plasma frequency and Fermi velocity", "method": {"name": "r²SCAN", "program": "The DFT code and BoltzTraP2 26.3.1", "known_error": "In our tests on 28 metals, its plasma frequencies missed the measured ones by 13% in the median and were mostly too high, most of all in the magnets Fe and FeSn, at 1.7 and 2.6 times the measured."}, "notes": ["BoltzTraP2 interpolated the bands from 324 irreducible k-points. The sums over the Fermi surface are at 300 K, without spin–orbit coupling. The plasma frequency is Drude's, unscreened. All electrons are taken to have one mean free path λ, which isn't calculated. Correlations that make electrons heavier are left out."], "values": {"plasma_frequency_eV": 2.71, "rms_fermi_velocity_1e5_m_per_s": 3.78, "resistivity_times_mean_free_path_1e-16_ohm_m2": 26.3, "lowest_plasma_frequency_eV": 2.36, "highest_plasma_frequency_eV": 3.29, "resistivity_times_mean_free_path_along_best_axis_1e-16_ohm_m2": 18.6, "resistivity_times_mean_free_path_along_worst_axis_1e-16_ohm_m2": 33.1}, "structure": {"cell": {"a": 8.752, "c": 6.037}, "sites": [["Zr", "4d", "1/3", "2/3", 0], ["Zr", "6g", 0.2574, 0, 0.25], ["Pb", "6g", 0.6044, 0, 0.25], ["As", "2b", 0, 0, 0]], "relaxed_in": "r²SCAN", "starting_structure": "a calculated one from the Open Quantum Materials Database"}, "ground_state": {"method": "r²SCAN", "program": "dft", "energy_above_hull_meV_per_atom": 0, "magnetic_order": "none"}, "notes_on_the_results": {"notes": ["The plasma frequency is 2.36 eV in the ab plane and 3.29 along c, with a root mean square of 2.71. On their own k-mesh, these sums have 0.44 states per eV and atom at the Fermi level.", "The resistivity times λ is 33.1 × 10⁻¹⁶ Ω m² in the ab plane and 18.6 along c, with a harmonic mean of 26.3."]}, "run_times": {"this_property": ["r²SCAN single point with band energies, 7 runs (18 atoms, 175 k-points): from 13 s (bands at 30 k-points) to 66 s (bands at 320 k-points) on 16 vCPUs (AMD EPYC), summing to 4.2 min.", "BoltzTraP2, band interpolation and Boltzmann transport, 4 runs (18 atoms): from 3 s (10 bands, 30 irreducible k-points) to 6 s (11 bands, 324 irreducible k-points) on 4 vCPUs (AMD EPYC), summing to 17 s.", "Together these used 69 vCPU-minutes."]}}